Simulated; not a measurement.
{"formula": "KCuTe", "space_group": "P6_3/mmc", "property": "electric field gradients and quadrupole couplings", "method": {"name": "r²SCAN+rVV10", "program": "dft", "known_error": "In our tests on 74 crystals, 83 quadrupole couplings of various elements lay typically 10% from the measured ones, and within 25% four times in five, though small ones can be far off."}, "notes": ["The gradients are for atoms at rest. Vzz is the tensor's principal value of largest size. A coupling is the size of eQVzz/h, for the isotope's tabulated quadrupole moment Q (Stone, IAEA, INDC(NDS)-0833, 2021).", "Spin–orbit coupling is left out, which can move the gradients at and beside Te. In our tests it moved some heavy elements' by next to nothing, and Bi's in Bi₂Se₃ by over half.", "The remaining notes are on the crystal's structure and ground state.", "r²SCAN+rVV10 puts Cu's and Ag's filled d levels too high, so such a compound's gap is typically 0.6 to 1.1 eV too narrow, and can close.", "With spin–orbit coupling a gap in r²SCAN+rVV10 is usually too narrow, so it needn't be nearer the real one than the gap without."], "values": {"sites": {"K": {"Vzz_1e21_V_per_m2": -0.96, "asymmetry": 0.0, "isotope": "39K", "quadrupole_coupling_size_MHz": 1.4, "highest_NQR_line_MHz": 0.7}, "Cu": {"Vzz_1e21_V_per_m2": 9.2, "asymmetry": 0.0, "Vzz_axis": "along c", "isotope": "63Cu", "quadrupole_coupling_size_MHz": 49.0, "highest_NQR_line_MHz": 24.5}, "Te": {"Vzz_1e21_V_per_m2": -13.0, "asymmetry": 0.0}}}, "structure": {"cell": {"a": 4.424, "c": 9.887}, "sites": [["K", "2a", 0, 0, 0], ["Cu", "2c", "1/3", "2/3", 0.25], ["Te", "2d", "1/3", "2/3", 0.75]], "relaxed_in": "r²SCAN+rVV10", "starting_structure": "a measured one from the Crystallography Open Database"}, "ground_state": {"method": "r²SCAN+rVV10", "program": "dft", "energy_above_hull_meV_per_atom": 2, "magnetic_order": "none"}, "notes_on_the_results": {"notes": ["By Löwdin's projections, Cu's d orbitals hold 9.88 electrons, and dxy + dx²−y² − (dxz + dyz)/2 − dz² is −0.02, with z along the axis of Vzz. These counts move charge from anions to cations, so they compare only between sites with like neighbours, and to about 0.03 electron. A positive imbalance makes Vzz more positive, but uneven p orbitals, which aren't counted, often outweigh it."]}, "run_times": {"this_property": ["r²SCAN+rVV10 single point with electric field gradients (6 atoms, 324 k-points): 9 s on 4 vCPUs (AMD EPYC).", "r²SCAN+rVV10 single point (6 atoms, 324 k-points): 12 s on 4 vCPUs (AMD EPYC).", "Together these used 84 vCPU-seconds."]}}